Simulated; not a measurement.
{"formula": "Ca2Pd4SbAs3", "space_group": "P-4m2", "property": "plasma frequency and Fermi velocity", "method": {"name": "r²SCAN", "program": "The DFT code and BoltzTraP2 26.3.1", "known_error": "In our tests on 28 metals, its plasma frequencies missed the measured ones by 13% in the median and were mostly too high, most of all in the magnets Fe and FeSn, at 1.7 and 2.6 times the measured."}, "notes": ["BoltzTraP2 interpolated the bands from 252 irreducible k-points. The sums over the Fermi surface are at 300 K, without spin–orbit coupling. The plasma frequency is Drude's, unscreened. All electrons are taken to have one mean free path λ, which isn't calculated. Correlations that make electrons heavier are left out."], "structure": {"cell": {"a": 4.334, "c": 10.601}, "sites": [["Ca", "2g", 0, 0.5, 0.2322], ["Pd", "1a", 0, 0, 0], ["Pd", "1b", 0.5, 0.5, 0], ["Pd", "2g", 0, 0.5, 0.6422], ["Sb", "1c", 0.5, 0.5, 0.5], ["As", "1d", 0, 0, 0.5], ["As", "2g", 0, 0.5, 0.871]], "relaxed_in": "r²SCAN", "starting_structure": "a calculated one from the Alexandria database"}, "values": {"plasma_frequency_eV": 3.95, "rms_fermi_velocity_1e5_m_per_s": 5.53, "resistivity_times_mean_free_path_1e-16_ohm_m2": 18.0, "lowest_plasma_frequency_eV": 3.93, "highest_plasma_frequency_eV": 3.97, "resistivity_times_mean_free_path_along_best_axis_1e-16_ohm_m2": 17.5, "resistivity_times_mean_free_path_along_worst_axis_1e-16_ohm_m2": 19.0}, "ground_state": {"method": "r²SCAN", "program": "dft", "energy_above_hull_meV_per_atom": 66, "magnetic_order": "none"}, "notes_on_the_results": {"notes": ["The plasma frequency is 3.97 eV in the ab plane and 3.93 along c, with a root mean square of 3.95. On their own k-mesh, these sums have 0.39 states per eV and atom at the Fermi level.", "The resistivity times λ is 17.5 × 10⁻¹⁶ Ω m² in the ab plane and 19.0 along c, with a harmonic mean of 18.0."]}, "run_times": {"this_property": ["r²SCAN single point with band energies (10 atoms, 256 k-points, bands at 50 k-points): 34 s on 4 vCPUs (AMD EPYC).", "r²SCAN single point with band energies, 4 runs (10 atoms, 256 k-points): from 17 s (bands at 115 k-points) to 37 s (bands at 320 k-points) on 16 vCPUs (AMD EPYC), summing to 1.9 min.", "BoltzTraP2, band interpolation and Boltzmann transport, 3 runs (10 atoms, 5 bands): from 4 s (50 irreducible k-points) to 6 s (252 irreducible k-points) on 4 vCPUs (AMD EPYC), summing to 15 s.", "Together these used 34 vCPU-minutes."]}}